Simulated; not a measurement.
{"material": "amorphous SiO₂/largely crystalline HfO₂ with an oxide layer of 50% Cs and 50% Hg", "family": "dipole layers between amorphous silica and largely crystalline hafnia", "design": {"dopant": "Hg", "codopant": "Cs", "share": 50}, "added_cations_1e14_per_cm2": {"Cs": 3.63, "Hg": 3.63}, "method": "Learned potentials made this structure. NEP89 quenched the two films, and PET-MAD relaxed them, and then, with every mass set to 25 u, melted the middle of the stack at 5000 K, held it at 3200 K for 4.5 ps, cooled it to 1400 K in 9 ps and then to 100 K, and relaxed it. r²SCAN at 500 eV (PAW, Γ point, dipole correction) then relaxed it for up to 12 steps, towards 0.12 eV/Å. Atoms tagged 0 stayed where the potentials put them, and those tagged 2 moved as one body. The undoped stacks' and crystalline oxides' values were calculated beforehand in the DFT code, with the same PAW files. A threshold shift is the vacuum step of a blank, which is the same stack with a layer of HfO₂, less this stack's.", "check_against_measurements": "This method missed its check: for six elements, differences between mean shifts were 0.32 V off, where 0.25 was allowed and predicting no change gives 0.44. That supports a large change's direction, and not its size. The other quantities are unchecked. No measured shift was compared for Cs. No measured shift was compared for Hg.", "limits": "There is no silicon channel, gate metal or fixed charge, and the layer was put at the interface by hand. The potentials have no explicit long-range electrostatics. PET-MAD's energies favour large dipoles more than r²SCAN's do, so it probably exaggerates differences between layers. The slab's free faces can set its gap. The melt's height is fixed by an assumed volume for each oxide, which the added thickness mostly repeats.", "note": "This is one small glass. Its step scatters from glass to glass by 0.6 to 1.2 V, depending on the layer, so only the mean of many is a prediction. A state's shares are as the DFT code divides it among the atoms, and another division would give other shares.", "zero_of_the_shifts": "The blank only adds HfO₂ to HfO₂, which should shift nothing, yet its vacuum step lies 0.26 ± 0.05 V from that of the stack with no layer, for an unknown cause. So the zero of these shifts is unsure by about that much, and those from the blank were mostly more negative than the measured ones.", "threshold_shift_of_all_cells_V": {"mean": -1.656, "standard_error": 0.107, "cells": 99, "mean_from_the_stack_with_no_layer": -1.392}, "r2SCAN": {"vacuum_step_hafnia_less_silica_eV": 0.444, "slab_gap_eV": 2.504, "highest_filled_state_shares": {"O": 0.87, "Si": 0.0, "Hf": 0.04, "Hg": 0.09, "Cs": 0.0}, "lowest_empty_state_shares": {"O": 0.52, "Si": 0.03, "Hf": 0.04, "Hg": 0.36, "Cs": 0.05}, "threshold_shift_V": -2.066, "largest_force_left_eV_per_angstrom": 0.093, "dopants": {"Cs": {"effective_coordination_number": 5.43, "oxygen_bond_angstrom": 3.087, "share_of_its_oxygens_on_Si": 0.58, "share_of_its_oxygens_on_Hf": 0.46}, "Hg": {"effective_coordination_number": 2.96, "oxygen_bond_angstrom": 2.129, "share_of_its_oxygens_on_Si": 0.42, "share_of_its_oxygens_on_Hf": 0.5}}, "Si_O_Si_bridges": 44, "oxygens_on_one_Si": 8, "O_O_bonds": 0}, "structure_from_the_learned_potentials": {"cell_angstrom": [10.5, 10.5, 30.0], "elements": "O Si O Si O O O Si Si Si Si O O O O O O O Si O O O O O O O O Si Si O O O Si Si Si Si O O O O O Si O Si Si O O Si O O O Si Si Si O O Si O O O O O O O O O O Si Si O O Si O O O O Hf O Hf O Hf O O O O O O O Hf O O O O Hf O Hf Hf Hf Hf Hf O O O O O O O O Hf Hf O O O O O O O O Hf Hf O O Hf O Hf O O Hf O Hf O Hf O O Hf O Hf O Hf Hf O Hf O O O O O O Hg Cs Hg O Cs O Cs Hg Cs Hg", "tags": "11100011011101111000110011011101001011001111000111100000000100000100000112211211111112122112122122112222121111211122211212222222211211212212112211111111111111", "positions_angstrom": [[8.399, 5.796, 12.264], [3.384, 2.23, 12.325], [7.013, 2.059, 10.5], [8.991, 2.382, 6.534], [5.299, 9.043, 7.434], [9.316, 6.219, 5.448], [2.74, 1.344, 13.467], [9.87, 0.879, 17.264], [4.609, 7.704, 8.017], [2.112, 4.889, 11.533], [6.569, 2.268, 12.074], [1.426, 0.067, 10.392], [9.418, 9.768, 7.796], [9.196, 0.822, 9.836], [7.216, 5.215, 9.969], [3.034, 6.277, 11.492], [4.416, 5.097, 9.675], [3.86, 3.095, 8.322], [1.38, 1.75, 6.893], [6.755, 5.609, 5.441], [2.882, 3.804, 12.453], [4.558, 7.663, 9.671], [10.026, 8.776, 5.447], [5.055, 3.831, 6.182], [6.744, 3.891, 12.305], [6.014, 9.654, 16.381], [8.08, 2.36, 7.888], [4.455, 6.365, 10.66], [9.87, 6.173, 11.627], [10.206, 7.6, 12.259], [10.437, 7.407, 7.646], [10.238, 1.648, 18.687], [5.292, 5.45, 6.114], [2.692, 6.386, 6.466], [2.603, 0.888, 9.606], [8.342, 5.941, 9.074], [5.698, 6.278, 11.721], [9.71, 5.89, 10.024], [0.071, 2.704, 6.807], [8.96, 0.892, 5.83], [1.982, 4.354, 9.996], [10.311, 10.359, 10.569], [0.614, 5.199, 12.101], [9.917, 8.965, 13.15], [9.948, 10.167, 6.298], [8.339, 5.241, 7.633], [8.464, 3.611, 5.615], [7.756, 1.373, 9.208], [8.282, 0.537, 17.066], [9.958, 10.274, 12.134], [5.002, 2.042, 12.421], [4.161, 2.634, 6.8], [5.199, 0.071, 7.948], [8.218, 5.172, 6.014], [0.951, 0.298, 6.295], [2.693, 2.35, 6.128], [10.4, 7.28, 6.015], [2.547, 5.174, 7.559], [3.906, 0.121, 8.927], [10.225, 8.832, 10.018], [8.208, 7.57, 8.915], [5.4, 6.366, 7.481], [3.919, 6.022, 5.431], [6.625, 0.3, 8.656], [1.715, 1.569, 8.457], [3.132, 1.859, 10.761], [4.995, 1.237, 6.822], [9.597, 8.398, 8.646], [3.162, 4.442, 8.886], [3.12, 7.67, 7.359], [1.366, 6.71, 5.614], [7.008, 5.289, 11.575], [8.214, 2.799, 20.962], [1.877, 9.724, 24.564], [1.878, 6.226, 24.569], [4.223, 7.382, 15.216], [4.246, 4.485, 20.378], [1.875, 2.723, 24.565], [6.909, 9.933, 18.319], [0.266, 6.217, 20.902], [4.053, 0.849, 20.354], [3.03, 6.299, 20.635], [3.025, 2.706, 20.654], [5.478, 6.228, 20.863], [0.221, 10.008, 17.356], [4.282, 4.476, 22.555], [7.438, 5.408, 16.224], [9.531, 4.481, 22.554], [3.028, 7.974, 24.14], [5.406, 9.718, 20.933], [0.753, 9.075, 14.075], [9.535, 7.973, 22.556], [8.552, 8.88, 13.963], [3.024, 0.974, 24.137], [6.802, 0.976, 22.752], [1.636, 6.156, 19.293], [0.442, 9.724, 23.035], [5.692, 6.225, 23.04], [4.326, 8.487, 16.862], [9.522, 7.92, 20.322], [9.528, 0.98, 22.552], [1.557, 4.476, 22.75], [9.568, 9.728, 24.503], [9.566, 2.728, 24.505], [0.331, 4.562, 18.935], [9.57, 6.225, 24.511], [5.398, 1.019, 18.794], [0.524, 7.864, 18.943], [1.84, 9.521, 18.456], [9.312, 4.467, 20.33], [6.806, 4.477, 22.749], [5.511, 4.133, 18.858], [0.296, 2.745, 20.898], [7.727, 0.698, 19.674], [4.278, 0.975, 22.555], [7.129, 6.225, 24.568], [4.319, 9.726, 24.513], [2.417, 1.048, 18.827], [6.796, 2.604, 19.467], [8.273, 0.976, 24.137], [2.972, 7.622, 18.259], [4.319, 6.223, 24.508], [8.278, 7.975, 24.139], [1.562, 7.975, 22.749], [3.024, 4.473, 24.139], [7.126, 2.727, 24.566], [6.809, 7.974, 22.751], [5.688, 2.727, 23.039], [7.128, 9.724, 24.566], [9.432, 1.134, 20.525], [10.358, 9.803, 20.816], [5.69, 9.724, 23.04], [8.266, 8.641, 18.934], [8.217, 3.803, 18.715], [0.439, 2.726, 23.036], [5.481, 8.357, 18.585], [8.276, 4.476, 24.138], [1.553, 0.975, 22.748], [1.559, 2.84, 19.294], [0.441, 6.226, 23.039], [5.463, 2.685, 20.965], [4.414, 7.957, 20.377], [4.284, 7.981, 22.558], [4.316, 2.725, 24.507], [8.326, 6.229, 20.154], [2.796, 4.442, 18.804], [2.985, 9.522, 20.2], [2.965, 9.838, 16.789], [7.086, 5.853, 18.369], [9.04, 3.679, 14.54], [7.106, 10.482, 14.674], [7.452, 1.472, 13.151], [9.676, 7.479, 16.279], [0.012, 1.84, 16.106], [3.369, 8.998, 12.827], [5.855, 6.282, 15.512], [4.133, 2.192, 16.332], [0.992, 0.579, 14.735]]}, "structure_after_r2SCAN": {"cell_angstrom": [10.5, 10.5, 30.0], "elements": "O Si O Si O O O Si Si Si Si O O O O O O O Si O O O O O O O O Si Si O O O Si Si Si Si O O O O O Si O Si Si O O Si O O O Si Si Si O O Si O O O O O O O O O O Si Si O O Si O O O O Hf O Hf O Hf O O O O O O O Hf O O O O Hf O Hf Hf Hf Hf Hf O O O O O O O O Hf Hf O O O O O O O O Hf Hf O O Hf O Hf O O Hf O Hf O Hf O O Hf O Hf O Hf Hf O Hf O O O O O O Hg Cs Hg O Cs O Cs Hg Cs Hg", "tags": "11100011011101111000110011011101001011001111000111100000000100000100000112211211111112122112122122112222121111211122211212222222211211212212112211111111111111", "positions_angstrom": [[8.393, 5.835, 12.251], [3.456, 2.27, 12.282], [7.032, 2.138, 10.432], [8.991, 2.382, 6.534], [5.299, 9.043, 7.434], [9.316, 6.219, 5.448], [2.802, 1.398, 13.403], [10.411, 1.372, 17.198], [4.609, 7.704, 8.017], [2.126, 4.918, 11.517], [6.624, 2.336, 12.01], [1.43, 0.105, 10.405], [9.418, 9.768, 7.796], [9.198, 0.825, 9.808], [7.2, 5.245, 9.959], [3.014, 6.325, 11.459], [4.408, 5.117, 9.669], [3.86, 3.095, 8.322], [1.38, 1.75, 6.893], [6.755, 5.609, 5.441], [2.983, 3.86, 12.387], [4.562, 7.681, 9.658], [10.026, 8.776, 5.447], [5.055, 3.831, 6.182], [6.708, 3.95, 12.278], [6.583, 10.082, 16.382], [8.08, 2.36, 7.888], [4.441, 6.388, 10.654], [9.88, 6.179, 11.632], [10.23, 7.605, 12.25], [10.437, 7.407, 7.646], [10.834, 2.236, 18.541], [5.292, 5.45, 6.114], [2.692, 6.386, 6.466], [2.611, 0.904, 9.612], [8.342, 5.941, 9.074], [5.691, 6.33, 11.701], [9.707, 5.887, 10.022], [0.071, 2.704, 6.807], [8.96, 0.892, 5.83], [1.974, 4.369, 9.981], [10.317, 10.37, 10.552], [0.627, 5.199, 12.092], [10.0, 8.99, 13.133], [9.948, 10.167, 6.298], [8.339, 5.241, 7.633], [8.464, 3.611, 5.615], [7.762, 1.378, 9.195], [8.81, 1.084, 17.024], [9.902, 10.268, 12.086], [5.077, 2.031, 12.361], [4.161, 2.634, 6.8], [5.199, 0.071, 7.948], [8.218, 5.172, 6.014], [0.951, 0.298, 6.295], [2.693, 2.35, 6.128], [10.4, 7.28, 6.015], [2.547, 5.174, 7.559], [3.906, 0.121, 8.927], [10.267, 8.84, 9.99], [8.208, 7.57, 8.915], [5.4, 6.366, 7.481], [3.919, 6.022, 5.431], [6.625, 0.3, 8.656], [1.715, 1.569, 8.457], [3.177, 1.901, 10.716], [4.995, 1.237, 6.822], [9.597, 8.398, 8.646], [3.162, 4.442, 8.886], [3.12, 7.67, 7.359], [1.366, 6.71, 5.614], [7.0, 5.343, 11.567], [8.884, 3.361, 20.829], [2.574, 10.281, 24.448], [2.575, 6.784, 24.452], [4.822, 7.949, 15.084], [4.9, 5.018, 20.265], [2.572, 3.281, 24.448], [7.477, 10.453, 18.326], [0.94, 6.749, 20.802], [4.7, 1.397, 20.247], [3.704, 6.84, 20.528], [3.686, 3.249, 20.54], [6.167, 6.774, 20.732], [0.748, 10.496, 17.352], [4.979, 5.034, 22.438], [8.032, 6.048, 16.225], [10.228, 5.039, 22.437], [3.725, 8.532, 24.024], [6.108, 10.272, 20.779], [0.942, 9.181, 13.882], [10.232, 8.531, 22.439], [8.723, 8.946, 14.068], [3.721, 1.532, 24.021], [7.5, 1.534, 22.635], [2.288, 6.686, 19.203], [1.139, 10.282, 22.919], [6.39, 6.783, 22.923], [4.854, 8.952, 16.803], [10.169, 8.466, 20.254], [10.225, 1.538, 22.436], [2.254, 5.034, 22.634], [10.265, 10.286, 24.387], [10.263, 3.286, 24.388], [0.975, 5.109, 18.795], [10.267, 6.783, 24.394], [6.008, 1.576, 18.677], [1.14, 8.383, 18.872], [2.409, 10.042, 18.415], [9.972, 5.026, 20.212], [7.504, 5.035, 22.632], [6.141, 4.669, 18.741], [0.962, 3.288, 20.779], [8.368, 1.25, 19.604], [4.975, 1.533, 22.438], [7.826, 6.783, 24.451], [5.016, 10.284, 24.396], [3.012, 1.57, 18.753], [7.462, 3.16, 19.347], [8.971, 1.534, 24.02], [3.513, 8.098, 18.116], [5.016, 6.781, 24.392], [8.975, 8.532, 24.022], [2.259, 8.533, 22.632], [3.721, 5.031, 24.022], [7.823, 3.285, 24.449], [7.506, 8.532, 22.634], [6.386, 3.284, 22.922], [7.825, 10.282, 24.449], [10.089, 1.682, 20.416], [11.064, 10.37, 20.666], [6.387, 10.282, 22.923], [8.85, 9.184, 18.928], [8.831, 4.42, 18.599], [1.136, 3.284, 22.919], [6.053, 8.836, 18.5], [8.973, 5.034, 24.022], [2.25, 1.533, 22.632], [2.209, 3.386, 19.193], [1.138, 6.784, 22.922], [6.133, 3.237, 20.844], [5.072, 8.489, 20.319], [4.981, 8.539, 22.441], [5.013, 3.283, 24.391], [8.999, 6.779, 20.098], [3.446, 4.98, 18.708], [3.652, 10.041, 20.087], [3.517, 10.328, 16.727], [7.604, 6.476, 18.392], [8.988, 3.812, 14.827], [7.361, 10.797, 14.617], [7.616, 1.568, 12.998], [10.37, 7.705, 16.318], [0.539, 2.179, 15.905], [3.662, 9.163, 12.752], [6.512, 6.925, 15.407], [4.468, 2.56, 16.177], [1.006, 0.591, 14.673]]}, "run_times": ["melt and quench of 2 cells with the learned potential PET-MAD, 64 runs (158 atoms): 2,548 to 8,130 s each on 4 vCPUs (AMD EPYC, Intel Xeon).", "r²SCAN relaxation, 119 runs (158 atoms): 164 to 1,508 s each on 16 vCPUs (AMD EPYC, Intel Xeon).", "HSE06 single point, 3 runs (158 atoms): 474 to 675 s each on 16 vCPUs (AMD EPYC)."]}